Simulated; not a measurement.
{"formula": "GaP", "space_group": "P6_3mc", "property": "infrared spectrum", "method": {"name": "r²SCAN, from the harmonic vibrations at Γ and the Born charges", "program": "dft", "known_error": "In our tests of r²SCAN on 200 measured infrared and Raman lines of 41 crystals, half of the frequencies were within 1.6% and nine in ten within 7%, soft ones worst, but no intensity was compared with a measurement."}, "notes": ["By symmetry, the optical modes are 2E2, seen in Raman spectra alone; A1 + E1, seen in both Raman and infrared spectra; and 2B1, seen in neither.", "The lines are at their harmonic, transverse frequencies. Stability away from Γ wasn't calculated. Intensities are areas, averaged over directions and for a mole of the formula as it's written. A relative one has the largest as 100, and is null where symmetry forbids the line. Brackets give the direction of the field that is absorbed. Only the main shares of the kinetic energy are given. A line with no motion named may still stretch bonds.", "The remaining notes are on the crystal's structure and ground state.", "The gap in r²SCAN is typically 20 to 30% too narrow, by our tests."], "values": {"infrared_active_lines": 2, "strongest_line_cm-1": 360, "its_intensity_km_per_mol": 380, "total_intensity_km_per_mol": 601, "highest_polar_longitudinal_frequency_cm-1": 396, "lines": [{"frequency_cm-1": 82, "symmetry": "E2", "relative_intensity": null, "raman_active": true, "kinetic_energy": "Ga 74%, P 26%"}, {"frequency_cm-1": 234, "symmetry": "B1", "relative_intensity": null, "raman_active": false, "kinetic_energy": "Ga 99%"}, {"frequency_cm-1": 350, "symmetry": "E2", "relative_intensity": null, "raman_active": true, "kinetic_energy": "P 74%, Ga 26%", "motion": "stretches Ga–P"}, {"frequency_cm-1": 357, "symmetry": "A1 (∥ c)", "relative_intensity": 58, "raman_active": true, "kinetic_energy": "P 69%, Ga 31%", "motion": "stretches Ga–P"}, {"frequency_cm-1": 360, "symmetry": "E1 (⊥ c)", "relative_intensity": 100, "raman_active": true, "kinetic_energy": "P 69%, Ga 31%", "motion": "stretches Ga–P"}, {"frequency_cm-1": 375, "symmetry": "B1", "relative_intensity": null, "raman_active": false, "kinetic_energy": "P 99%"}]}, "measured": ["Measured on GaP (F-43m): zone-centre LO phonon 403 cm⁻¹ (approximate, 430 nm particles with bulk-like spectrum, Raman scattering).", "Measured on GaP (F-43m): zone-centre LO phonon 404 cm⁻¹ (300 K).", "Measured on GaP (zincblende, F-43m): zone-centre LO phonon 403 cm⁻¹ (Raman)."], "structure": {"cell": {"a": 3.843, "c": 6.334}, "sites": [["Ga", "2b", "1/3", "2/3", 0], ["P", "2b", "1/3", "2/3", 0.3739]], "relaxed_in": "r²SCAN", "starting_structure": "a calculated one from the Open Quantum Materials Database"}, "ground_state": {"method": "r²SCAN", "program": "dft", "energy_above_hull_meV_per_atom": 10, "magnetic_order": "none"}, "notes_on_the_results": {"notes": ["The Born charges, as means over directions and each element's atoms, are 2.10 for Ga and −2.10 for P.", "The remaining notes are on the crystal's structure and ground state.", "The crystal lies 10 meV per atom above another structure of this formula, a measured one (COD 9008846) in space group F-43m."]}, "run_times": {"this_property": ["r²SCAN DFPT Γ-point phonons, permittivity and Born charges with their ground state (4 atoms, 245 k-points, 1,568-point k-mesh for the field's response in a reduced basis): 2.5 min on 4 vCPUs (AMD EPYC)."]}}